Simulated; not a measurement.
{"formula": "Cu3VS4", "space_group": "P-43m", "property": "point defect", "of": {"defect": "interstitial Cu"}, "method": {"name": "HSE06 supercell at one k-point, with the atoms held where r²SCAN left them after a search in PBEsol, and corrected for its size", "program": "VASP 6.6.1, with our DFT code for the band gap and the permittivities, and pydefect 0.10.1 for the correction", "known_error": "This sort of defect wasn't checked systematically, but donors' levels deeper than 0.1 eV were 0.3 eV from measured ones on average, and anion vacancies' 0.5 eV."}, "notes": ["Charges from +3 to −1 were calculated, in a supercell of 64 atoms whose images lie 10.8 Å apart. There, at one mean-value k-point, away from Γ, VASP relaxed nine defect structures with PBEsol, and then, with r²SCAN, the best at each charge that the defect held. A relaxation stops, often at its first step in the second functional, once it is predicted to gain under 4 meV more in the first or 8 meV in the second, and that gain is counted. One that runs out of steps may have up to 50 meV left. The size correction (after Kumagai and Oba) uses a static permittivity of 7.2.", "Where Cu has a partly filled d or f shell, its levels are less sure, since its structures and spins are r²SCAN's, and a hybrid too can misplace such a shell.", "Each charge's spin was chosen in PBEsol, at a k-point that splits degenerate levels, so a higher one may be the true one. Only its likeliest places were calculated, so a lower one may have been missed. Only the nearest neighbours are listed, so longer bonds may be left out.", "The remaining notes are on the crystal's structure and ground state.", "r²SCAN puts Cu's and Ag's filled d levels too high, so such a compound's gap is typically 0.6 to 1.1 eV too narrow, and can close."], "caution": "Some of these results are doubtful; see the notes after them.", "structure": {"cell": {"a": 5.375}, "sites": [["Cu", "3c", 0, 0.5, 0.5], ["V", "1b", 0.5, 0.5, 0.5], ["S", "4e", 0.2632, 0.2632, 0.2632]], "relaxed_in": "r²SCAN", "starting_structure": "a measured one from the Crystallography Open Database"}, "values": {"host_band_gap_eV": 2.04, "transition_levels": [{"charges": "+1/0", "above_valence_band_eV": 1.22, "below_conduction_band_eV": 0.82}]}, "ground_state": {"method": "r²SCAN", "program": "our DFT code", "energy_above_hull_meV_per_atom": 0, "magnetic_order": "none"}, "notes_on_the_results": {"notes": ["VASP then ran HSE06 on three of the defect's structures and on the perfect cell, with the atoms held. Those are the states that were stable in r²SCAN or might become so, and the hybrid hasn't tested any other charge. The valence-band top is the perfect cell's highest level, moved by r²SCAN's step from its k-point to the true top, and the gap of 2.0 eV is HSE06's by our DFT code.", "As the Fermi level rises through the gap, the defect's charge goes from +1 to 0. (+1/0) lies 1.22 eV above the valence-band top and 0.82 eV below the conduction-band bottom. No negative state was found to be stable in the gap.", "Counting from the valence-band top, the study from r²SCAN's energies, in the same gap, has (+1/0) at 1.40 eV.", "At a charge of +1, it has 3 S at 2.34 Å and 3 Cu at 2.71 Å. At a charge of 0, with one unpaired electron and 82% of the atoms' spin on one V, it has 3 S at 2.33 Å and 3 Cu at 2.71 Å.", "At a charge of 0, HSE06 leaves a force of 0.7 eV/Å, net of any in the perfect cell, on an atom, so that state might gain up to some tenths of an eV by relaxing."]}, "run_times": {"this_property": ["Our DFT code, r²SCAN single point (8 atoms, 54 k-points): 7 s on 4 vCPUs (AMD EPYC).", "Our DFT code, HSE06 single point with band energies (8 atoms, 5×5×5 k-mesh, bands at 4 k-points): 64 s on 16 vCPUs (AMD EPYC).", "Our DFT code, r²SCAN single point with band energies (8 atoms, 128 k-points, bands at 4 k-points): 7 s on 4 vCPUs (AMD EPYC).", "Our DFT code, r²SCAN DFPT Γ-point phonons, permittivity and Born charges with their ground state (8 atoms, 5×5×5 k-mesh, further k-points of its own for the field's response): 19 s on 16 vCPUs (AMD EPYC).", "pydefect, finite-size charge corrections, 14 runs: 2 to 4 s each on 4 vCPUs, summing to 40 s.", "Its runs, timed or not, include those on the perfect crystal, and the semilocal search for the defect's structures."]}}